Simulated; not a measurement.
{"material": "amorphous SiO₂/largely crystalline HfO₂ with an oxide layer of 75% Al and 25% Te", "family": "dipole layers between amorphous silica and largely crystalline hafnia", "design": {"dopant": "Al", "codopant": "Te", "share": 25}, "added_cations_1e14_per_cm2": {"Al": 5.44, "Te": 1.81}, "method": "Learned potentials made this structure. NEP89 quenched the two films, and PET-MAD relaxed them, and then, with every mass set to 25 u, melted the middle of the stack at 5000 K, held it at 3200 K for 4.5 ps, cooled it to 1400 K in 9 ps and then to 100 K, and relaxed it. r²SCAN at 500 eV (PAW, Γ point, dipole correction) then relaxed it for up to 12 steps, towards 0.12 eV/Å. Atoms tagged 0 stayed where the potentials put them, and those tagged 2 moved as one body. The undoped stacks' and crystalline oxides' values were calculated beforehand in the DFT code, with the same PAW files. A threshold shift is the vacuum step of a blank, which is the same stack with a layer of HfO₂, less this stack's.", "check_against_measurements": "This method missed its check: for six elements, differences between mean shifts were 0.32 V off, where 0.25 was allowed and predicting no change gives 0.44. That supports a large change's direction, and not its size. The other quantities are unchecked. Measured with Al alone, in other stacks: +40 mV for each 10¹⁴/cm² (Suarez-Segovia et al., IEEE Electron Device Letters), and +0.12 V for 0.56 nm of its oxide (Zheng et al., IEEE Transactions on Electron Devices, 2022). No measured shift was compared for Te.", "limits": "There is no silicon channel, gate metal or fixed charge, and the layer was put at the interface by hand. The potentials have no explicit long-range electrostatics. PET-MAD's energies favour large dipoles more than r²SCAN's do, so it probably exaggerates differences between layers. The slab's free faces can set its gap. The melt's height is fixed by an assumed volume for each oxide, which the added thickness mostly repeats.", "note": "This is one small glass. Its step scatters from glass to glass by 0.6 to 1.2 V, depending on the layer, so only the mean of many is a prediction. A state's shares are as the DFT code divides it among the atoms, and another division would give other shares.", "zero_of_the_shifts": "The blank only adds HfO₂ to HfO₂, which should shift nothing, yet its vacuum step lies 0.26 ± 0.05 V from that of the stack with no layer, for an unknown cause. So the zero of these shifts is unsure by about that much, and those from the blank were mostly more negative than the measured ones. This layer's mean shift is negative from the blank and positive from the stack with no layer, so the calculation doesn't show which way it moves a threshold.", "threshold_shift_of_all_cells_V": {"mean": -0.056, "standard_error": 0.079, "cells": 127, "mean_from_the_stack_with_no_layer": 0.21}, "r2SCAN": {"vacuum_step_hafnia_less_silica_eV": -0.535, "slab_gap_eV": 3.358, "highest_filled_state_shares": {"O": 0.94, "Si": 0.0, "Hf": 0.03, "Al": 0.02, "Te": 0.01}, "lowest_empty_state_shares": {"O": 0.43, "Si": 0.04, "Hf": 0.0, "Al": 0.01, "Te": 0.53}, "threshold_shift_V": -0.989, "largest_force_left_eV_per_angstrom": 0.109, "dopants": {"Al": {"effective_coordination_number": 4.1, "oxygen_bond_angstrom": 1.786, "share_of_its_oxygens_on_Si": 0.24, "share_of_its_oxygens_on_Hf": 0.62}, "Te": {"effective_coordination_number": 2.95, "oxygen_bond_angstrom": 1.866, "share_of_its_oxygens_on_Si": 0.5, "share_of_its_oxygens_on_Hf": 0.0}}, "Si_O_Si_bridges": 44, "oxygens_on_one_Si": 8, "O_O_bonds": 0}, "structure_from_the_learned_potentials": {"cell_angstrom": [10.5, 10.5, 29.0], "elements": "O Si Si O O O Si O O O O Si O Si Si O Si Si O O O Si Si O O O O O O O O O Si O O O Si Si O O O Si O O O O Si O Si O Si O O O O Si O O Si Si O O Si Si O O Si O Si O O O Hf O O Hf O O Hf O O O Hf Hf Hf O O Hf O O Hf O O Hf O O O Hf O O O O O O Hf Hf O O O O O O O O O O O Hf Hf O O O O O O Hf Hf O O Hf O O Hf Hf Hf O O O O Hf O Hf Hf Hf Al O O O O O Te O O O Te O Al O Al Al Al O O Al O", "tags": "110111100111101011111011101101111001010000000011000001100111110010010000122122112221122122111222111111122111211212221221112122122211222221111221111111111111111111111", "positions_angstrom": [[1.649, 2.646, 9.608], [2.019, 8.135, 9.473], [0.545, 3.571, 8.915], [1.469, 1.486, 12.056], [10.192, 4.269, 10.105], [9.717, 2.536, 12.573], [5.035, 2.83, 11.645], [4.433, 6.752, 5.328], [5.133, 9.379, 5.824], [8.513, 9.522, 10.73], [4.861, 5.483, 9.586], [8.731, 4.899, 10.445], [8.182, 8.458, 13.276], [8.955, 9.348, 6.964], [6.638, 1.375, 13.721], [5.259, 4.156, 5.384], [1.516, 7.752, 12.501], [8.472, 9.717, 12.38], [1.592, 9.056, 13.597], [5.468, 2.23, 10.182], [6.952, 6.128, 14.006], [8.358, 6.497, 8.218], [4.035, 9.951, 10.799], [5.831, 4.194, 12.008], [3.438, 3.122, 11.532], [4.256, 7.725, 7.765], [8.796, 6.408, 9.794], [8.514, 4.75, 12.044], [6.817, 6.023, 8.142], [5.269, 1.791, 12.875], [3.93, 9.628, 12.389], [7.436, 0.437, 12.673], [5.984, 0.848, 9.43], [9.848, 2.943, 7.941], [9.446, 10.3, 8.178], [4.154, 9.472, 15.158], [4.066, 5.213, 5.762], [2.423, 2.057, 10.868], [5.896, 3.523, 7.794], [5.955, 1.586, 5.869], [10.474, 4.151, 5.651], [6.244, 3.152, 6.248], [1.408, 8.662, 8.001], [2.59, 8.597, 5.761], [10.284, 9.016, 6.039], [8.441, 7.936, 7.538], [8.722, 3.61, 13.195], [9.99, 1.127, 10.372], [6.064, 0.06, 6.482], [7.864, 3.404, 6.062], [1.165, 8.214, 6.468], [2.559, 4.74, 5.314], [1.379, 4.453, 7.817], [7.562, 1.056, 9.322], [3.224, 0.768, 10.363], [1.242, 4.994, 6.266], [0.971, 6.608, 6.297], [2.45, 6.572, 9.28], [10.373, 1.236, 11.944], [8.885, 0.192, 9.643], [5.588, 10.16, 10.47], [7.387, 4.222, 9.797], [9.262, 3.897, 6.726], [3.867, 6.323, 8.555], [3.433, 8.825, 9.855], [5.434, 0.229, 7.982], [4.122, 8.143, 6.167], [1.26, 8.242, 10.927], [6.134, 4.733, 8.855], [9.126, 5.378, 7.368], [7.634, 10.082, 6.325], [3.843, 5.244, 7.361], [3.87, 2.228, 18.125], [5.495, 7.713, 21.869], [5.494, 10.436, 21.676], [0.088, 2.146, 18.235], [8.994, 7.712, 21.868], [7.246, 5.226, 23.63], [0.234, 7.532, 18.448], [8.571, 3.37, 18.029], [8.997, 10.436, 21.676], [0.244, 2.786, 23.68], [8.994, 3.934, 23.257], [8.968, 4.888, 19.645], [8.894, 10.033, 19.484], [3.744, 5.227, 23.631], [8.992, 2.462, 21.868], [3.623, 7.442, 18.029], [3.744, 8.035, 23.682], [7.244, 2.785, 23.686], [7.005, 7.51, 17.931], [0.253, 1.074, 20.046], [0.289, 3.611, 16.734], [8.996, 9.183, 23.259], [0.245, 8.035, 23.682], [0.245, 10.477, 23.633], [1.851, 5.867, 17.897], [2.01, 4.896, 19.688], [7.266, 3.819, 20.133], [3.636, 3.732, 19.594], [7.424, 6.317, 19.817], [9.367, 6.712, 15.34], [0.208, 9.044, 19.838], [0.243, 5.227, 23.631], [1.995, 3.933, 23.257], [8.874, 4.804, 16.448], [5.317, 6.258, 18.258], [5.274, 8.723, 17.672], [7.244, 10.476, 23.633], [3.785, 1.069, 19.95], [7.058, 9.046, 19.51], [8.996, 5.186, 21.673], [3.551, 6.307, 20.006], [1.995, 10.436, 21.676], [5.495, 5.187, 21.674], [5.495, 2.462, 21.87], [7.315, 5.834, 16.795], [5.495, 3.933, 23.257], [7.244, 6.598, 22.157], [1.542, 5.459, 15.016], [7.484, 2.803, 13.872], [1.854, 8.634, 17.962], [1.995, 2.461, 21.868], [9.65, 5.808, 17.94], [3.745, 2.786, 23.683], [3.744, 1.346, 22.158], [5.468, 4.829, 19.586], [7.245, 8.035, 23.684], [1.994, 5.187, 21.674], [1.995, 9.183, 23.258], [0.307, 3.727, 19.568], [3.681, 9.016, 19.643], [0.244, 6.597, 22.156], [5.495, 9.183, 23.259], [0.243, 1.347, 22.157], [1.994, 7.713, 21.866], [3.744, 10.477, 23.634], [5.713, 3.175, 18.284], [9.492, 4.395, 14.39], [1.949, 10.179, 19.511], [0.275, 6.314, 20.09], [7.244, 1.347, 22.159], [3.744, 6.598, 22.156], [5.338, 10.115, 19.421], [1.751, 4.575, 16.57], [7.21, 1.077, 19.886], [3.5, 7.014, 16.118], [6.29, 0.673, 15.092], [4.389, 5.193, 14.122], [8.972, 8.382, 18.083], [5.52, 5.911, 12.833], [6.988, 8.51, 15.951], [9.94, 10.397, 12.711], [3.063, 3.501, 16.873], [3.022, 10.273, 13.951], [9.19, 0.769, 17.969], [7.234, 2.54, 18.9], [0.261, 6.827, 12.839], [10.485, 5.92, 14.256], [3.092, 6.3, 14.614], [7.86, 7.536, 14.738], [5.123, 0.63, 17.592], [1.922, 1.172, 18.035], [5.669, 9.865, 16.176], [2.863, 6.984, 12.967]]}, "structure_after_r2SCAN": {"cell_angstrom": [10.5, 10.5, 29.0], "elements": "O Si Si O O O Si O O O O Si O Si Si O Si Si O O O Si Si O O O O O O O O O Si O O O Si Si O O O Si O O O O Si O Si O Si O O O O Si O O Si Si O O Si Si O O Si O Si O O O Hf O O Hf O O Hf O O O Hf Hf Hf O O Hf O O Hf O O Hf O O O Hf O O O O O O Hf Hf O O O O O O O O O O O Hf Hf O O O O O O Hf Hf O O Hf O O Hf Hf Hf O O O O Hf O Hf Hf Hf Al O O O O O Te O O O Te O Al O Al Al Al O O Al O", "tags": "110111100111101011111011101101111001010000000011000001100111110010010000122122112221122122111222111111122111211212221221112122122211222221111221111111111111111111111", "positions_angstrom": [[1.595, 2.551, 9.524], [1.995, 8.128, 9.455], [0.545, 3.571, 8.915], [1.344, 1.488, 12.004], [10.209, 4.273, 10.112], [9.632, 2.556, 12.652], [4.899, 2.887, 11.572], [4.433, 6.752, 5.328], [5.133, 9.379, 5.824], [8.388, 9.57, 10.679], [4.862, 5.488, 9.579], [8.725, 4.886, 10.403], [7.87, 8.557, 13.211], [8.955, 9.348, 6.964], [6.444, 1.419, 13.654], [5.259, 4.156, 5.384], [1.269, 7.844, 12.393], [8.278, 9.785, 12.326], [1.439, 9.186, 13.394], [5.392, 2.263, 10.135], [6.685, 6.208, 13.788], [8.358, 6.497, 8.218], [4.013, 9.941, 10.793], [5.678, 4.261, 11.926], [3.304, 3.154, 11.434], [4.256, 7.725, 7.765], [8.803, 6.403, 9.783], [8.413, 4.725, 11.966], [6.817, 6.023, 8.142], [5.095, 1.854, 12.801], [3.92, 9.632, 12.382], [7.286, 0.557, 12.572], [5.943, 0.881, 9.417], [9.848, 2.943, 7.941], [9.446, 10.3, 8.178], [3.803, 9.51, 15.076], [4.066, 5.213, 5.762], [2.328, 2.023, 10.83], [5.896, 3.523, 7.794], [5.955, 1.586, 5.869], [10.474, 4.151, 5.651], [6.244, 3.152, 6.248], [1.408, 8.662, 8.001], [2.59, 8.597, 5.761], [10.284, 9.016, 6.039], [8.441, 7.936, 7.538], [8.555, 3.62, 13.145], [9.861, 1.198, 10.379], [6.064, 0.06, 6.482], [7.864, 3.404, 6.062], [1.165, 8.214, 6.468], [2.559, 4.74, 5.314], [1.379, 4.453, 7.817], [7.514, 1.108, 9.252], [3.164, 0.738, 10.375], [1.242, 4.994, 6.266], [0.971, 6.608, 6.297], [2.444, 6.567, 9.271], [10.237, 1.262, 11.954], [8.818, 0.23, 9.611], [5.556, 10.189, 10.45], [7.403, 4.191, 9.739], [9.262, 3.897, 6.726], [3.867, 6.323, 8.555], [3.413, 8.782, 9.893], [5.434, 0.229, 7.982], [4.122, 8.143, 6.167], [1.105, 8.295, 10.803], [6.134, 4.733, 8.855], [9.126, 5.378, 7.368], [7.634, 10.082, 6.325], [3.843, 5.244, 7.361], [3.308, 2.2, 17.844], [4.897, 7.704, 21.603], [4.896, 10.428, 21.409], [-0.491, 2.117, 17.984], [8.397, 7.704, 21.601], [6.649, 5.218, 23.364], [-0.338, 7.523, 18.168], [7.981, 3.353, 17.753], [8.399, 10.427, 21.41], [-0.354, 2.777, 23.414], [8.397, 3.925, 22.991], [8.378, 4.848, 19.409], [8.347, 10.027, 19.238], [3.146, 5.218, 23.364], [8.395, 2.453, 21.601], [3.087, 7.447, 17.808], [3.146, 8.026, 23.416], [6.646, 2.776, 23.42], [6.455, 7.491, 17.747], [-0.36, 1.04, 19.776], [-0.214, 3.589, 16.525], [8.398, 9.174, 22.993], [-0.353, 8.026, 23.416], [-0.352, 10.469, 23.367], [1.323, 5.812, 17.611], [1.389, 4.89, 19.427], [6.667, 3.799, 19.867], [3.001, 3.716, 19.254], [6.842, 6.3, 19.566], [9.025, 6.847, 15.256], [-0.345, 9.021, 19.572], [-0.354, 5.219, 23.364], [1.398, 3.924, 22.991], [8.342, 4.796, 16.235], [4.766, 6.223, 17.989], [4.767, 8.719, 17.499], [6.647, 10.467, 23.367], [3.212, 1.059, 19.686], [6.514, 9.038, 19.329], [8.399, 5.178, 21.407], [2.978, 6.274, 19.74], [1.398, 10.427, 21.41], [4.898, 5.178, 21.408], [4.898, 2.453, 21.604], [6.821, 5.91, 16.48], [4.898, 3.925, 22.991], [6.646, 6.589, 21.891], [1.177, 5.449, 14.778], [7.306, 2.84, 13.84], [1.3, 8.615, 17.705], [1.398, 2.452, 21.602], [9.079, 5.776, 17.733], [3.147, 2.777, 23.417], [3.147, 1.338, 21.892], [4.851, 4.808, 19.326], [6.648, 8.026, 23.418], [1.396, 5.178, 21.408], [1.397, 9.174, 22.992], [-0.295, 3.697, 19.331], [3.112, 9.008, 19.4], [-0.354, 6.588, 21.89], [4.898, 9.174, 22.993], [-0.354, 1.338, 21.891], [1.396, 7.704, 21.6], [3.147, 10.468, 23.368], [5.123, 3.188, 18.015], [9.183, 4.547, 14.294], [1.384, 10.153, 19.251], [-0.289, 6.31, 19.821], [6.646, 1.338, 21.893], [3.146, 6.589, 21.89], [4.794, 10.109, 19.216], [1.265, 4.507, 16.299], [6.618, 1.081, 19.623], [3.045, 7.07, 15.894], [6.015, 0.689, 14.981], [4.12, 5.223, 13.968], [8.408, 8.374, 17.865], [5.224, 5.972, 12.69], [6.546, 8.561, 15.803], [9.757, 10.423, 12.69], [2.568, 3.399, 16.486], [2.856, 10.367, 13.788], [8.609, 0.747, 17.694], [6.629, 2.533, 18.626], [-0.054, 7.038, 12.764], [10.133, 6.086, 14.152], [2.749, 6.258, 14.433], [7.5, 7.612, 14.654], [4.649, 0.64, 17.377], [1.348, 1.167, 17.795], [5.291, 9.901, 16.05], [2.568, 6.986, 12.809]]}, "run_times": ["melt and quench of 2 cells with the learned potential PET-MAD, 64 runs (165 atoms): 1,908 to 4,987 s each on 4 vCPUs (AMD EPYC, Intel Xeon).", "r²SCAN relaxation, 128 runs (165 atoms): 108 to 736 s each on 16 vCPUs (AMD EPYC, Intel Xeon).", "HSE06 single point, 4 runs (165 atoms): 373 to 729 s each on 16 vCPUs (AMD EPYC, Intel Xeon)."]}